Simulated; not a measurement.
{"formula": "CsBaVF6", "space_group": "Imma", "property": "band gap", "method": {"name": "HSE06, without phonons or spin–orbit coupling", "program": "dft", "known_error": "In our tests on 44 magnetic insulators of 3d metals, HSE06 missed the measured gap, mostly an edge of absorption, by 0.7 eV on average, and was usually too wide."}, "notes": ["Excitations within a partly filled d shell can absorb light far below this gap.", "Coordinates of k are in the reciprocal axes of the conventional cell.", "The remaining notes are on the crystal's structure and ground state.", "r²SCAN+U can choose the wrong magnetic order, or give one to a crystal that really has none."], "values": {"band_gap_eV": 3.83, "gap_type": "direct", "valence_top_at": "zone-boundary point k = (0, 0, 1)", "conduction_bottom_at": "zone-boundary point k = (0, 0, 1)", "least_direct_gap_eV": 3.83, "sizes_of_the_largest_moments_within_atomic_spheres_μB": {"V": 1.53}}, "structure": {"cell": {"a": 7.702, "b": 8.46, "c": 10.516}, "sites": [["Cs", "4e", 0, 0.25, 0.5932], ["Ba", "4a", 0, 0, 0], ["V", "4c", 0.25, 0.25, 0.25], ["F", "4e", 0, 0.25, 0.1868], ["F", "4e", 0, 0.25, 0.8711], ["F", "16j", 0.211, 0.0902, 0.3753]], "relaxed_in": "r²SCAN+U (U = 1 eV on V)", "starting_structure": "a calculated one from the Alexandria database"}, "ground_state": {"method": "r²SCAN+U", "program": "dft", "energy_above_hull_meV_per_atom": 22, "band_gap_eV": 2.08, "magnetic_order": "antiferromagnetic"}, "notes_on_the_results": {"notes": ["The valence bands are as high at the zone-boundary point k = (0.5, 0, 0.5), to within 0.01 eV.", "The conduction bands are as low at the zone-boundary point k = (0.5, 0, 0.5), to within 0.01 eV."]}, "run_times": {"this_property": ["HSE06 single point with band energies (18 atoms, 3×3×3 k-mesh, bands at 5 k-points, spin-polarised): 75 s on 16 vCPUs (Intel Xeon)."]}}